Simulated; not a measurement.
{"series": "Ions by the loss of Cl from IrClₙ, in the gas", "what_changes": "the number of Cl ligands, n", "about": "These values are gathered from the members' own records, and the series may have further members that aren't given here. A pair of members is compared in the methods that have both. The methods disagree on it if two put it in opposite orders, each by more than any stated margin, and it's otherwise too close to tell if one is within that margin. Signs are counted likewise. A percentage is null where the mean size is within the margin. Agreement between methods doesn't show that they're right.", "quantities": [{"quantity": "the threshold at 0 K of dissociative attachment, with the electron on what is lost, in eV", "methods_and_checks": ["A threshold is the least energy that an electron has to bring for the parts at rest, with no barrier or resonance calculated, and a negative one means that the step gives out energy. Single points in PySCF, in a triple-zeta basis with diffuse functions (quadruple zeta for CCSD(T)), on ωB97X-D3(BJ) structures, with a shared spin–orbit shift and, unless the value is vertical, zero-point energy. A member may never have been made. Each ion has the lowest form that any start reached. Other isomers weren't searched for, and may lie lower. Thresholds of attachment aren't checked against measurements."], "members": [{"member": "e⁻ + IrCl → Ir + Cl⁻", "ωB97M-V": 0.02, "PBE0-D3(BJ)": -0.03, "r²SCAN-D4": 0.14, "B2GP-PLYP-D3(BJ)": -0.05, "CCSD(T)": -0.07}, {"member": "e⁻ + IrCl2 → IrCl + Cl⁻", "ωB97M-V": 0.33, "PBE0-D3(BJ)": 0.5, "r²SCAN-D4": 0.61, "B2GP-PLYP-D3(BJ)": 0.4, "CCSD(T)": 0.44}, {"member": "e⁻ + IrCl3 → IrCl2 + Cl⁻", "ωB97M-V": -1.25, "PBE0-D3(BJ)": -0.95, "r²SCAN-D4": -0.84, "B2GP-PLYP-D3(BJ)": -1.02, "CCSD(T)": -1.13}, {"member": "e⁻ + IrCl4 → IrCl3 + Cl⁻", "ωB97M-V": -1.5, "PBE0-D3(BJ)": -1.17, "r²SCAN-D4": -0.94, "B2GP-PLYP-D3(BJ)": -1.25, "CCSD(T)": -1.36}], "agreement": {"margin": 0.05, "all methods": {"on_each_member's_sign": {"agree": 3, "disagree": 1}, "on_each_pair's_order": {"agree": 6, "disagree": 0}}, "PBE0-D3(BJ) against ωB97M-V": {"on_each_member's_sign": {"agree": 3, "disagree": 0, "too_close_to_tell": 1}, "on_each_pair's_order": {"agree": 6, "disagree": 0}, "mean_difference": 0.188, "mean_absolute_difference_as_percent_of_the_mean_size": 27.4, "mean_absolute_difference_in_changes_between_members_as_percent_of_their_mean_size": 18.8}, "r²SCAN-D4 against ωB97M-V": {"on_each_member's_sign": {"agree": 3, "disagree": 0, "too_close_to_tell": 1}, "on_each_pair's_order": {"agree": 6, "disagree": 0}, "mean_difference": 0.343, "mean_absolute_difference_as_percent_of_the_mean_size": 44.2, "mean_absolute_difference_in_changes_between_members_as_percent_of_their_mean_size": 21.4}, "B2GP-PLYP-D3(BJ) against ωB97M-V": {"on_each_member's_sign": {"agree": 3, "disagree": 0, "too_close_to_tell": 1}, "on_each_pair's_order": {"agree": 6, "disagree": 0}, "mean_difference": 0.12, "mean_absolute_difference_as_percent_of_the_mean_size": 20.0, "mean_absolute_difference_in_changes_between_members_as_percent_of_their_mean_size": 16.6}, "CCSD(T) against ωB97M-V": {"on_each_member's_sign": {"agree": 3, "disagree": 0, "too_close_to_tell": 1}, "on_each_pair's_order": {"agree": 6, "disagree": 0}, "mean_difference": 0.07, "mean_absolute_difference_as_percent_of_the_mean_size": 14.8, "mean_absolute_difference_in_changes_between_members_as_percent_of_their_mean_size": 10.4}}}, {"quantity": "the threshold at 0 K of dissociative ionisation, in eV", "methods_and_checks": ["A threshold is the least energy that an electron has to bring for the parts at rest, with no barrier or resonance calculated, and a negative one means that the step gives out energy. Single points in PySCF, in a triple-zeta basis with diffuse functions (quadruple zeta for CCSD(T)), on ωB97X-D3(BJ) structures, with a shared spin–orbit shift and, unless the value is vertical, zero-point energy. A member may never have been made. Each ion has the lowest form that any start reached. Other isomers weren't searched for, and may lie lower. The check that follows covers only the members that are marked as within it. On 16 measured thresholds of dissociative ionisation (of halomethanes, three hydrides and three carbonyls), ωB97M-V is off by a mean of 0.25 eV (2.1%), which passes the limit of 3% that was set beforehand, as do its trends."], "members": [{"member": "e⁻ + IrCl → Ir⁺ + Cl + 2 e⁻", "note": "The methods disagree on the spin of Ir⁺: the triplet is lower in ωB97M-V, by up to 0.13 eV. The relaxed Ir⁺ is taken as the quintet in every method.", "ωB97M-V": 12.47, "PBE0-D3(BJ)": 12.35, "r²SCAN-D4": 12.55, "B2GP-PLYP-D3(BJ)": 12.27, "CCSD(T)": 12.12}, {"member": "e⁻ + IrCl2 → IrCl⁺ + Cl + 2 e⁻", "ωB97M-V": 12.94, "PBE0-D3(BJ)": 12.98, "r²SCAN-D4": 13.23, "B2GP-PLYP-D3(BJ)": 13.0, "CCSD(T)": 12.99}, {"member": "e⁻ + IrCl3 → IrCl2⁺ + Cl + 2 e⁻", "ωB97M-V": 12.41, "PBE0-D3(BJ)": 12.34, "r²SCAN-D4": 12.45, "B2GP-PLYP-D3(BJ)": 12.38, "CCSD(T)": 12.37}, {"member": "e⁻ + IrCl4 → IrCl3⁺ + Cl + 2 e⁻", "note": "The quartet of IrCl3⁺ lies too close to its doublet to be sure of its spin.", "ωB97M-V": 11.67, "PBE0-D3(BJ)": 11.73, "r²SCAN-D4": 11.82, "B2GP-PLYP-D3(BJ)": 11.52, "CCSD(T)": 11.59}], "agreement": {"margin": 0.05, "all methods": {"on_each_member's_sign": {"agree": 4, "disagree": 0}, "on_each_pair's_order": {"agree": 5, "disagree": 1}}, "PBE0-D3(BJ) against ωB97M-V": {"on_each_member's_sign": {"agree": 4, "disagree": 0}, "on_each_pair's_order": {"agree": 5, "disagree": 0, "too_close_to_tell": 1}, "mean_difference": -0.0225, "mean_absolute_difference_as_percent_of_the_mean_size": 0.6, "mean_absolute_difference_in_changes_between_members_as_percent_of_their_mean_size": 16.8}, "r²SCAN-D4 against ωB97M-V": {"on_each_member's_sign": {"agree": 4, "disagree": 0}, "on_each_pair's_order": {"agree": 6, "disagree": 0}, "mean_difference": 0.14, "mean_absolute_difference_as_percent_of_the_mean_size": 1.1, "mean_absolute_difference_in_changes_between_members_as_percent_of_their_mean_size": 21.2}, "B2GP-PLYP-D3(BJ) against ωB97M-V": {"on_each_member's_sign": {"agree": 4, "disagree": 0}, "on_each_pair's_order": {"agree": 5, "disagree": 1}, "mean_difference": -0.08, "mean_absolute_difference_as_percent_of_the_mean_size": 0.9, "mean_absolute_difference_in_changes_between_members_as_percent_of_their_mean_size": 23.3}, "CCSD(T) against ωB97M-V": {"on_each_member's_sign": {"agree": 4, "disagree": 0}, "on_each_pair's_order": {"agree": 5, "disagree": 1}, "mean_difference": -0.105, "mean_absolute_difference_as_percent_of_the_mean_size": 1.1, "mean_absolute_difference_in_changes_between_members_as_percent_of_their_mean_size": 32.0}}}, {"quantity": "the threshold at 0 K of dissociative attachment, with the electron on what remains, in eV", "methods_and_checks": ["A threshold is the least energy that an electron has to bring for the parts at rest, with no barrier or resonance calculated, and a negative one means that the step gives out energy. Single points in PySCF, in a triple-zeta basis with diffuse functions (quadruple zeta for CCSD(T)), on ωB97X-D3(BJ) structures, with a shared spin–orbit shift and, unless the value is vertical, zero-point energy. A member may never have been made. Each ion has the lowest form that any start reached. Other isomers weren't searched for, and may lie lower. Thresholds of attachment aren't checked against measurements."], "members": [{"member": "e⁻ + IrCl → Ir⁻ + Cl", "note": "ωB97M-V is 0.41 eV from CCSD(T) for this value, so the main value is unsure. The spin–orbit shift, which is only rough for a transition metal's ions, is 0.20 eV for this value.", "ωB97M-V": 2.21, "PBE0-D3(BJ)": 2.08, "r²SCAN-D4": 2.12, "B2GP-PLYP-D3(BJ)": 1.96, "CCSD(T)": 1.8}, {"member": "e⁻ + IrCl2 → IrCl⁻ + Cl", "note": "The doublet of IrCl⁻ lies too close to its quartet to be sure of its spin.", "ωB97M-V": 2.16, "PBE0-D3(BJ)": 2.18, "r²SCAN-D4": 2.24, "B2GP-PLYP-D3(BJ)": 2.03, "CCSD(T)": 1.97}, {"member": "e⁻ + IrCl3 → IrCl2⁻ + Cl", "ωB97M-V": -0.7, "PBE0-D3(BJ)": -0.37, "r²SCAN-D4": -0.15, "B2GP-PLYP-D3(BJ)": -0.57, "CCSD(T)": -0.67}, {"member": "e⁻ + IrCl4 → IrCl3⁻ + Cl", "note": "The quartet of IrCl3⁻ lies too close to its doublet to be sure of its spin.", "ωB97M-V": -1.47, "PBE0-D3(BJ)": -0.92, "r²SCAN-D4": -0.47, "B2GP-PLYP-D3(BJ)": -1.11, "CCSD(T)": -1.29}], "agreement": {"margin": 0.05, "all methods": {"on_each_member's_sign": {"agree": 4, "disagree": 0}, "on_each_pair's_order": {"agree": 5, "disagree": 0, "too_close_to_tell": 1}}, "PBE0-D3(BJ) against ωB97M-V": {"on_each_member's_sign": {"agree": 4, "disagree": 0}, "on_each_pair's_order": {"agree": 5, "disagree": 0, "too_close_to_tell": 1}, "mean_difference": 0.193, "mean_absolute_difference_as_percent_of_the_mean_size": 15.7, "mean_absolute_difference_in_changes_between_members_as_percent_of_their_mean_size": 16.9}, "r²SCAN-D4 against ωB97M-V": {"on_each_member's_sign": {"agree": 4, "disagree": 0}, "on_each_pair's_order": {"agree": 5, "disagree": 0, "too_close_to_tell": 1}, "mean_difference": 0.385, "mean_absolute_difference_as_percent_of_the_mean_size": 26.3, "mean_absolute_difference_in_changes_between_members_as_percent_of_their_mean_size": 26.9}, "B2GP-PLYP-D3(BJ) against ωB97M-V": {"on_each_member's_sign": {"agree": 4, "disagree": 0}, "on_each_pair's_order": {"agree": 5, "disagree": 0, "too_close_to_tell": 1}, "mean_difference": 0.0275, "mean_absolute_difference_as_percent_of_the_mean_size": 13.3, "mean_absolute_difference_in_changes_between_members_as_percent_of_their_mean_size": 15.0}, "CCSD(T) against ωB97M-V": {"on_each_member's_sign": {"agree": 4, "disagree": 0}, "on_each_pair's_order": {"agree": 5, "disagree": 0, "too_close_to_tell": 1}, "mean_difference": -0.0975, "mean_absolute_difference_as_percent_of_the_mean_size": 12.4, "mean_absolute_difference_in_changes_between_members_as_percent_of_their_mean_size": 14.3}}}]}